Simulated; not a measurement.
{"formula": "TeSe5", "space_group": "C2", "property": "Pockels effect", "method": {"name": "r²SCAN perturbation theory for χ⁽²⁾, the Raman tensors and the Born charges, and r²SCAN+rVV10 finite displacements for the vibrations at Γ, in a clamped cell at 0 K and at low optical frequency", "program": "The DFT code, with our own scripts for combining those by Veithen, Gonze and Ghosez's formula", "known_error": "In our tests on three crystals whose gaps in r²SCAN are under 1.5 eV, CdSe's r was 0.9 times the measured one, GaAs's 1.4 times, and CuCl's had the wrong sign."}, "notes": ["r is in Voigt's notation, with x, y and z along a, b and c. Symmetry gives the entries that aren't listed, and all change sign in the inverted crystal.", "Each largest value is over all polarisations of the light and directions of the field. The field's sense, which isn't given, is the one that makes r positive, and its parts' signs follow that.", "A field E changes the refractive index n by −n³rE/2.", "The electrons' and the ions' parts are given for the six largest entries only.", "The values leave out spin–orbit coupling.", "The remaining notes are on the crystal's structure and ground state.", "Without spin–orbit coupling, a narrow gap in r²SCAN+rVV10 of a compound of Sb, Te, Hg or Tl can be too wide as well as too narrow."], "structure": {"cell": {"a": 7.541, "b": 4.278, "c": 10.382, "beta": 90.66}, "sites": [["Te", "2a", 0, 0, 0], ["Se", "2b", 0, 0.9516, 0.5], ["Se", "4c", 0.1146, 0.6126, 0.3391], ["Se", "4c", 0.1149, 0.6164, 0.824]], "relaxed_in": "r²SCAN+rVV10", "starting_structure": "a calculated one, made by putting other elements into a structure from the Materials Project or the Crystallography Open Database and relaxing it with the learned potential PET-OMat"}, "values": {"largest_r_pm_per_V": 15.8, "largest_n3r_pm_per_V": 566, "largest_n3r_over_the_permittivity_along_the_field_pm_per_V": 39.7, "of_the_largest_r": {"light_polarised": "along b", "field": "along b", "electrons_part_pm_per_V": 8.86, "ions_part_pm_per_V": 6.95, "clamped_permittivity_along_the_field": 14.3, "vibrations_that_give_most": [{"frequency_cm-1": 131, "part_pm_per_V": 3.37, "kinetic_energy": "88% on Se and 12% on Te"}, {"frequency_cm-1": 54, "part_pm_per_V": 1.72, "kinetic_energy": "63% on Se and 37% on Te"}, {"frequency_cm-1": 123, "part_pm_per_V": 1.34, "kinetic_energy": "93% on Se"}]}, "r_pm_per_V": {"r22": -15.8, "r61": 9.4, "r12": 8.56, "r63": 2.04, "r32": -1.17, "r43": -1.05, "r52": 0.65, "r41": 0.28}, "electrons_parts_pm_per_V": {"r22": -8.86, "r61": 7.95, "r12": 7.79, "r63": 0.73, "r32": -0.13, "r43": -0.2}, "ions_parts_pm_per_V": {"r22": -6.95, "r61": 1.44, "r12": 0.77, "r63": 1.3, "r32": -1.04, "r43": -0.85}, "refractive_indices_for_light_polarised": {"along b": 3.296, "at θ = 81° from z and φ = 180° from x": 3.309, "at θ = 9° from z and φ = 0° from x": 4.095}}, "ground_state": {"method": "r²SCAN+rVV10", "program": "dft", "energy_above_hull_meV_per_atom": 1, "magnetic_order": "none"}, "notes_on_the_results": {"notes": ["The electrons' response keeps r²SCAN's own gap, which is about 1.0 eV on its k-mesh, though a mesh can miss the band edges. The cell is clamped, as above its acoustic resonances, so the part that a piezoelectric strain adds is left out.", "The product n³r is largest for about the same light and field as r.", "The ratio of n³r to the clamped permittivity along the field is largest for about the same light and field as r.", "The remaining notes are on the crystal's structure and ground state.", "The crystal's relaxation began in space group P1 with 6 atoms in the primitive cell, and ended within 0.03 Å of the higher symmetry of space group C2."]}, "run_times": {"this_property": ["r²SCAN DFPT Raman tensors and χ⁽²⁾ with their ground state (6 atoms, 108 k-points, 1,176-point k-mesh for the field's response in a reduced basis): 81 min on 16 vCPUs (Intel Xeon).", "r²SCAN+rVV10 finite-difference Γ-point phonons with their ground state (6 atoms, 168 k-points): 11 min on 16 vCPUs (Intel Xeon).", "r²SCAN DFPT permittivity and Born charges with their ground state (6 atoms, 168 k-points, 256-point k-mesh for the field's response in a reduced basis): 1.9 min on 16 vCPUs (AMD EPYC).", "Together these used 25 vCPU-hours."]}}